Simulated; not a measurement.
{"formula": "Ni4P3S5", "space_group": "R3", "property": "magnetic moments under pressure", "method": {"name": "r²SCAN, from cells of slightly less and more volume with the shape and atoms relaxed, at 0 K", "program": "dft", "known_error": "In our tests of r²SCAN on three strongly magnetic metals, the net moment's fall with pressure was within 12% of the measured one in two of them, but three times too small in YFe₂, and in 29 crystals whose d ln m/d ln V was 1 or more, another meta-GGA found no magnetic order in half, and typically differed by a factor of two in the rest."}, "notes": ["The remaining notes are on the crystal's structure and ground state.", "r²SCAN can give a metal moments that are too large, or that the real one lacks, and can choose the wrong order."], "caution": "The crystal's structure or ground state is in some doubt; see the notes after the results.", "structure": {"cell": {"a": 7.913, "c": 9.594}, "sites": [["Ni", "3a", 0, 0, 0], ["Ni", "9b", -0.0006, 0.4929, 0.0049], ["P", "9b", 0.0202, 0.2567, 0.875], ["S", "3a", 0, 0, 0.3964], ["S", "3a", 0, 0, 0.6127], ["S", "9b", 0.0944, 0.6871, 0.8013]], "relaxed_in": "r²SCAN", "starting_structure": "a calculated one, made by putting other elements into a structure from the Materials Project or the Crystallography Open Database and relaxing it with the learned potential PET-OMat"}, "values": {"log_moment_slope_with_log_volume": 2.86, "hydrostatic_bulk_modulus_GPa": 107}, "ground_state": {"method": "r²SCAN", "program": "dft", "energy_above_hull_meV_per_atom": 54, "magnetic_order": "ferrimagnetic", "kind_of_order_is_decided_in_this_method": false}, "notes_on_the_results": {"notes": ["With 2% less and more volume (steps of 0.02 in ln V), and the shape and atoms relaxed, in the same magnetic order, the pressure changes by +2.26 and −2.04 GPa, which is a bulk modulus of 107 GPa. Each 1% of volume changes a by 0.33% and c by 0.35%.", "The integral of the spin density's size, which is 0.28 μB per atom, changes by −5.68% when squeezed and by +5.76% when stretched, so d ln m/d ln V is 2.86. The net moment changes by −0.057 and +0.065 μB per formula unit.", "The remaining notes are on the crystal's structure and ground state.", "The magnetic order is undecided, since most of the net moment is that of Ni spins, alone or in chains or layers, on which the other spins' couplings largely cancel, and no order was obtained that differs only in that these alternate.", "A non-collinear magnetic order, of which none was calculated, is likely to be lower.", "In its magnetic order, a distortion strains the crystal by up to 0.3%, which is averaged out in the structure that is given."]}, "run_times": {"this_property": ["r²SCAN relaxation in a fixed cell, 9 runs (12 atoms, 540 k-points, spin-polarised): from 90 s (2 steps) to 5.3 min (4 steps) on 16 vCPUs, summing to 24 min."]}}